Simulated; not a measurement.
{"formula": "SrF2", "space_group": "Fm-3m", "property": "the elastic constants, and the bulk, shear and Young's moduli", "method": {"name": "small strains, starting from the crystal as relaxed in revPBE", "program": "our DFT code", "run_in": "revPBE", "as_run": ["Our DFT code strained the relaxed crystal, in revPBE."], "in_general": "The cell is strained slightly along each independent direction, its atoms are relaxed, and the elastic constants are read from the stresses, in the ground state's own method and magnetic order. The moduli are Hill's means for a dense polycrystal at 0 K. They say how a perfect crystal gives at first, and nothing of when it yields or breaks. Our DFT code, VASP or ABINIT gives the forces and stresses, and our own scripts fit the constants to them. Outside our DFT code they also relax the atoms, and they correct VASP's stress for its cutoff."}, "notes": ["Our DFT code strained the relaxed crystal, in revPBE."], "values": {"bulk_modulus_in_GPa": 57, "shear_modulus_in_GPa": 29, "Young's_modulus_in_GPa": 74}, "structure": {"cell": {"a": 5.938}, "sites": [["Sr", "4a", 0, 0, 0], ["F", "8c", 0.25, 0.25, 0.25]], "relaxed_in": "revPBE", "starting_structure": "a measured one from the Crystallography Open Database"}, "notes_on_the_results": {"notes": ["Elastic constants in GPa (atoms relaxed under strains of about 1%): C₁₁ = 107, C₁₂ = 31.6, C₄₄ = 24.3.", "A polycrystal, by Hill's mean: bulk modulus 56.6 GPa, shear modulus 29.0 GPa, Young's modulus 74.2 GPa, Poisson's ratio 0.28."]}, "run_times": {"this_calculation": ["Our DFT code, revPBE relaxation in a fixed cell for the elastic constants, 2 runs (3 atoms, 7×7×7 k-mesh, 3 steps): 3 to 4 s each on 4 vCPUs (Intel Xeon)."]}}